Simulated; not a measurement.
{"formula": "BaYAgSe2S", "space_group": "Cmcm", "property": "refractive index and optical absorption", "method": {"name": "r²SCAN+rVV10 by independent particles, moved to HSE06's gap, without excitons, local fields, phonons or spin–orbit coupling", "program": "dft", "known_error": "In our tests on 54 crystals with direct gaps over 1.2 eV, it missed the refractive index measured below the gap by 3% on average, while Abbe numbers were about a quarter too high, and absorption near the edge was often only half the measured."}, "notes": ["The onsets share the error of HSE06's gap. In our tests on 80 compounds of Cu or Ag, HSE06 missed the measured gap by 0.35 eV on average, and was usually too narrow.", "Coordinates of k are in the reciprocal axes of the conventional cell.", "The remaining notes are on the crystal's structure and ground state.", "r²SCAN+rVV10 puts Cu's and Ag's filled d levels too high, so such a compound's gap is typically 0.6 to 1.1 eV too narrow, and can close."], "caution": "Some of these results are doubtful; see the notes after them.", "structure": {"cell": {"a": 4.218, "b": 13.945, "c": 10.44}, "sites": [["Ag", "4c", 0, 0.4714, 0.25], ["Ba", "4c", 0, 0.7413, 0.25], ["Y", "4a", 0, 0, 0], ["Se", "8f", 0, 0.361, 0.0488], ["S", "4c", 0, 0.0733, 0.25]], "relaxed_in": "r²SCAN+rVV10", "starting_structure": "a calculated one from the Open Quantum Materials Database"}, "values": {"refractive_index_at_long_wavelengths": 2.52, "electronic_permittivity": 6.33, "refractive_index_at_589_nm": 2.69, "refractive_index_at_589_nm_by_polarisation": {"along a": 2.72, "along b": 2.66, "along c": 2.68}, "birefringence_at_long_wavelengths": 0.048, "birefringence_at_589_nm": 0.065, "abbe_number": null, "onset_of_direct_absorption_at_1_per_μm_eV": 2.71, "onset_above_band_gap_eV": 0.55, "onset_of_direct_absorption_at_10_per_μm_eV": 3.67, "direct_absorption_at_589_nm_per_μm": 0, "efficiency_of_an_ideal_solar_cell_0.5_μm_thick_by_direct_absorption_percent": 6.3}, "ground_state": {"method": "r²SCAN+rVV10", "program": "dft", "energy_above_hull_meV_per_atom": 0, "magnetic_order": "none"}, "notes_on_the_results": {"notes": ["Every transition is moved up by 0.55 eV, which makes the least direct gap 2.61 eV, as in HSE06. The band gap in HSE06 is 2.16 eV, and without phonons nothing is absorbed between the two.", "The transition across r²SCAN+rVV10's least direct gap, at the zone-boundary point k = (0, 1, 0), is weak: its Kane energy 2|p|²/m is 0.04 eV, as a mean over polarisations (0.13 along a, 0.00 along b and 0.00 along c). The first transition at that point whose mean Kane energy is 1 eV or more lies 1.27 eV higher.", "Some polarisation reaches 1 per μm at 2.64 eV, and at 3.19 eV all of them do, a spread of 0.55 eV. By axis, it is first reached at 2.64 eV along a, 2.90 eV along b and 3.19 eV along c.", "Up to 10 eV, the mean ε₂, smoothed, has a peak of 10 at 4.4 eV.", "The mean index rises by 0.1665 from 656 to 486 nm, for an Abbe number of 10.1, which doesn't count, since the crystal absorbs at or near those wavelengths.", "Sunlight (AM1.5G) offers 11.4 mA/cm² above the band gap of 2.16 eV, of which a film 500 nm thick on a mirror, with no reflection at its front, absorbs 3.8 by direct transitions. With only the radiative loss of a perfect absorber with that gap, a film's efficiency would be 6.3%. With so indirect a gap a real film also absorbs with a phonon's help, as silicon does, and could be far more efficient.", "Spin–orbit coupling, which is left out, narrows the band gap by 0.05 eV, and may move the onsets by as much."]}, "run_times": {"this_property": ["HSE06 single point with band energies (12 atoms, 48 k-points, bands at 1 k-point): 41 s on 16 vCPUs (AMD EPYC).", "r²SCAN+rVV10 single point with independent-particle optics, 2 runs (12 atoms, 81 k-points): 31 s (1 k-point for the optics, 42 empty bands) and 8.8 min (76 empty bands) on 4 vCPUs (AMD EPYC).", "Together these used 48 vCPU-minutes."]}}